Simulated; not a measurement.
{"series": "A radical breaks one of a surface atom's bonds (the surface: α-cristobalite SiO₂(101) with 4.9 F per nm²; the site: 1; the bond: to *O (a back bond); the atom's end groups: F₂; the atom's bonds to the solid: 2; the atom that the radical attacks: its neighbour; the earlier steps: 1 × HF)", "what_changes": "the etchant", "about": "These values are gathered from the members' own records, and the series may have further members that aren't given here. A pair of members is compared in the methods that have both. The methods disagree on it if two put it in opposite orders, each by more than any stated margin, and it's otherwise too close to tell if one is within that margin. Signs are counted likewise. A percentage is null where the mean size is within the margin. Agreement between methods doesn't show that they're right.", "quantities": [{"quantity": "the adsorption energy, in eV", "methods_and_checks": [{"for": ["CF₃"], "about": "Plane-wave PAW DFT on slabs in VASP 6.6.1, with no zero-point terms. A learned potential proposed the structures, r²SCAN+rVV10 converged them, and any other method is a single point on those. For five abstractions of H from silanes and germane by H or Br atoms in the gas, whose measured activation energies are 0.03 to 0.22 eV, r²SCAN+rVV10 and HSE06-D3(BJ) gave no barrier, and CCSD(T) on r²SCAN+rVV10's paths was 67% too low, so all missed our mark. The highest step of one atom's removal didn't predict the measured activation energies of eight whole etches of Si and SiO₂, and missed our mark. Three of those, all by halogens or their atoms, had a stage for which no path to a stable product was found, and the other five were off by 0.8 eV on average (about 80%). These checks, and any counts of repeated searches, are from calculations in our DFT code, another code. The quickest 26 of 28 steps that were searched afresh in both codes had the same sort of outcome, though in one a search found only a part of the path. Their r²SCAN+rVV10 barriers and other energies differed by a mean 0.018 eV (under 2%), and by at most 0.05 eV but for two reaction energies (0.13 and 0.28 eV), whose searches probably found different products. The other 2 weren't compared. RPBE has no dispersion term, so can put a state that dispersion binds, as it does a large adsorbed molecule, far too high. The methods' agreement is therefore also counted without it. A value “on a cluster” is a hybrid's on the slab, corrected to the named method on a cluster that is cut from it, and so isn't independent of that hybrid's."}, {"for": ["H"], "about": "Plane-wave PAW DFT on slabs in VASP 6.6.1, with no zero-point terms. A learned potential proposed the structures, r²SCAN+rVV10 converged them, and any other method is a single point on those. For five abstractions of H from silanes and germane by H or Br atoms in the gas, whose measured activation energies are 0.03 to 0.22 eV, r²SCAN+rVV10 and HSE06-D3(BJ) gave no barrier, and CCSD(T) on r²SCAN+rVV10's paths was 67% too low, so all missed our mark. The highest step of one atom's removal didn't predict the measured activation energies of eight whole etches of Si and SiO₂, and missed our mark. Three of those, all by halogens or their atoms, had a stage for which no path to a stable product was found, and the other five were off by 0.8 eV on average (about 80%). These checks, and any counts of repeated searches, are from calculations in our DFT code, another code. The quickest 26 of 28 steps that were searched afresh in both codes had the same sort of outcome, though in one a search found only a part of the path. Their r²SCAN+rVV10 barriers and other energies differed by a mean 0.018 eV (under 2%), and by at most 0.05 eV but for two reaction energies (0.13 and 0.28 eV), whose searches probably found different products. The other 2 weren't compared. RPBE has no dispersion term, so can put a state that dispersion binds, as it does a large adsorbed molecule, far too high. The methods' agreement is therefore also counted without it."}], "members": [{"member": "CF₃", "note": "Its own record lists a doubt.", "r²SCAN+rVV10": -0.24, "HSE06-D3(BJ)": -0.14, "rev-vdW-DF2": -0.16, "RPBE": 0.19, "ωB97M-V on a cluster": -0.16}, {"member": "H", "note": "Its own record lists a doubt.", "r²SCAN+rVV10": -0.08, "HSE06-D3(BJ)": -0.04, "rev-vdW-DF2": -0.07, "RPBE": 0.08}], "agreement": {"margin": 0.03, "all methods but RPBE and ωB97M-V on a cluster": {"on_each_member's_sign": {"agree": 2, "disagree": 0}, "on_each_pair's_order": {"agree": 1, "disagree": 0}}, "all methods": {"on_each_member's_sign": {"agree": 0, "disagree": 2}, "on_each_pair's_order": {"agree": 0, "disagree": 1}}, "HSE06-D3(BJ) against r²SCAN+rVV10": {"on_each_member's_sign": {"agree": 2, "disagree": 0}, "on_each_pair's_order": {"agree": 1, "disagree": 0}, "mean_difference": 0.07, "mean_absolute_difference_as_percent_of_the_mean_size": 43.7, "mean_absolute_difference_in_changes_between_members_as_percent_of_their_mean_size": 37.5}, "rev-vdW-DF2 against r²SCAN+rVV10": {"on_each_member's_sign": {"agree": 2, "disagree": 0}, "on_each_pair's_order": {"agree": 1, "disagree": 0}, "mean_difference": 0.045, "mean_absolute_difference_as_percent_of_the_mean_size": 28.1, "mean_absolute_difference_in_changes_between_members_as_percent_of_their_mean_size": 43.8}, "RPBE against r²SCAN+rVV10": {"on_each_member's_sign": {"agree": 0, "disagree": 2}, "on_each_pair's_order": {"agree": 0, "disagree": 1}, "mean_difference": 0.295, "mean_absolute_difference_as_percent_of_the_mean_size": 184.4, "mean_absolute_difference_in_changes_between_members_as_percent_of_their_mean_size": 168.8}}}]}